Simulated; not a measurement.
{"formula": "VFeIrZn", "space_group": "F-43m", "property": "Bader charges", "method": {"name": "r²SCAN, with Bader's analysis of the density", "program": "our DFT code", "known_error": "In our tests on over 100 crystals, our DFT code's and VASP's mean charges of an element differed by 0.01 e in the median, and by about 0.3 e at most, in perchlorates, where our DFT code's match a calculation with all the electrons."}, "notes": ["A Bader charge is not an oxidation state: in a salt it's usually smaller, and in an alloy it also counts how the atoms share the space.", "Our own script averages the atoms' charges, and gives any maximum of the density on a bond between two like atoms of a non-metal or metalloid to those atoms.", "Electrons between the atoms, as in an electride, count as an atom's unless the density has a maximum there.", "The values leave out spin–orbit coupling.", "The remaining notes are on the crystal's structure and ground state.", "r²SCAN puts the magnetic metals Cr, Fe and Co too low in energy beside many of their compounds, so one that has been made can seem unstable, most of all where that element is among its competing phases.", "r²SCAN can give a metal moments that are too large, or that the real one lacks, and can choose the wrong order."], "structure": {"cell": {"a": 5.93}, "sites": [["V", "4a", 0, 0, 0], ["Fe", "4c", 0.25, 0.25, 0.25], ["Ir", "4d", 0.75, 0.75, 0.75], ["Zn", "4b", 0.5, 0.5, 0.5]], "relaxed_in": "r²SCAN", "starting_structure": "a calculated one from the Open Quantum Materials Database"}, "values": {"mean_charges_e": {"V": 1.14, "Fe": 0.13, "Ir": -1.5, "Zn": 0.23}, "mean_basin_volumes_Å3": {"V": 9.5, "Fe": 11.8, "Ir": 20.0, "Zn": 10.8}}, "ground_state": {"method": "r²SCAN", "program": "our DFT code", "energy_above_hull_meV_per_atom": 77, "magnetic_order": "antiferromagnetic"}, "run_times": {"this_property": ["Our DFT code, r²SCAN single point with Bader charges (8 atoms, 810 k-points, spin-polarised): 1.8 min on 4 vCPUs (AMD EPYC)."]}}